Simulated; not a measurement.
{"formula": "Zn3P2S8", "space_group": "P-4n2", "property": "surface energy and band edges", "of": {"face": "(1 1 1)", "termination": "4 S, with 3 Zn at 0.43 Å beneath it as cut"}, "method": {"name": "r²SCAN on a slab, with HSE06 for the band edges that are marked so", "program": "dft", "known_error": "In our tests on ten faces, ionisation energies were on average 0.4 eV off in HSE06 and 0.8 in r²SCAN, and up to 1.1 and 1.7 too low (MgO), and seven faces' affinities 0.3 and 0.4 eV off on average, and up to 0.9 and 1.2; the surface energy is untested."}, "notes": ["The band edges are the crystal's own, and leave out the face's states in the gap.", "The cut breaks 5.1 Zn–S (2.30 to 2.40 Å) bonds per nm², for the two new faces together.", "The slab is bare and stoichiometric. A learned potential (PET-OMat) chose its cut and starting positions, from which r²SCAN relaxed it, with its middle held. A reconstruction may have been missed.", "The remaining notes are on the crystal's structure and ground state.", "The gap in r²SCAN is typically 20 to 30% too narrow, by our tests."], "structure": {"cell": {"a": 7.833, "c": 9.096}, "sites": [["Zn", "2a", 0, 0, 0], ["Zn", "4h", 0, 0.5, 0.0154], ["P", "4f", 0.2423, 0.2577, 0.25], ["S", "8i", 0.0235, 0.7485, 0.8622], ["S", "8i", 0.0312, 0.237, 0.3749]], "relaxed_in": "r²SCAN", "starting_structure": "a measured one from the Crystallography Open Database", "slab": {"atoms": 130, "thickness_A": 23.7, "surface_cell": {"a": 11.08, "b": 12.0, "gamma": 62.5}}}, "values": {"surface_energy_J_per_m2": 0.3, "ionisation_energy_eV": 6.27, "electron_affinity_eV": 3.56, "ionisation_energy_hse06_eV": 6.71, "electron_affinity_hse06_eV": 3.26, "gap_at_face_eV": 2.56, "filled_surface_states_above_valence_top_eV": 0.16, "tensile_surface_stress_averaged_over_directions_N_per_m": -0.2, "outer_atoms_move_out_from_slab_middle_A": {"S": 0.07}}, "ground_state": {"method": "r²SCAN", "program": "dft", "energy_above_hull_meV_per_atom": 0, "magnetic_order": "none"}, "run_times": {"this_property": ["The learned potential PET-OMat, first guess at the structure, which DFT may not use (26 atoms): 11 s on 4 vCPUs (Intel Xeon).", "The learned potential PET-OMat, screening and relaxations of candidate slabs, 3 runs (at most 128 atoms): from 95 s (1 face) to 4.9 min (12 faces) on 16 vCPUs, summing to 9.9 min.", "r²SCAN relaxation in a fixed cell, 7 runs (cell with vacuum): from 43 s (52 atoms, 6 k-points, 8 steps) to 3.4 min (156 atoms, 6 k-points, 7 steps) on 16 vCPUs (AMD EPYC), summing to 10 min.", "r²SCAN single point, 14 runs: from 11 s (78 atoms, 2 k-points, cell with vacuum) to 6.2 min (156 atoms, 28 k-points, cell with vacuum) on 16 vCPUs (AMD EPYC), summing to 19 min.", "r²SCAN single point, 2 runs (26 atoms): 26 s (24 k-points) and 31 s (36 k-points) on 4 vCPUs (AMD EPYC).", "r²SCAN single point with band energies, 3 runs (cell with vacuum): from 2.2 min (78 atoms, 9 k-points, bands at 17 k-points) to 4.6 min (156 atoms, 6 k-points, bands at 17 k-points) on 16 vCPUs (AMD EPYC), summing to 10 min.", "r²SCAN single point with band energies (26 atoms, 3×3×3 k-mesh, bands at 1 k-point): 20 s on 4 vCPUs (AMD EPYC).", "HSE06 single point with band energies (26 atoms, 3×3×3 k-mesh, bands at 1 k-point): 40 s on 16 vCPUs (AMD EPYC).", "HSE06 single point, 2 runs (cell with vacuum): 17 min (52 atoms, 4 k-points) and 21 min (78 atoms, 2 k-points) on 16 vCPUs (AMD EPYC).", "HSE06 single point (104 atoms, 2 k-points, cell with vacuum): 12 min on 32 vCPUs (Intel Xeon).", "Together these used 30 vCPU-hours.", "These runs were for 4 cuts of its faces together."]}}